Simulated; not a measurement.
{"series": "H at the O vacancy of amorphous Al₂O₃ in a stack of amorphous Al₂O₃ on amorphous SiO₂, by its depth at interface 1, amorphous Al₂O₃ under amorphous SiO₂", "what_changes": "its depth, and with it the local bonds and strain, which differ from site to site", "about": "These values are gathered from the members' own records, and the series may have further members that aren't given here. A pair of members is compared in the methods that have both. The methods disagree on it if two put it in opposite orders, each by more than any stated margin, and it's otherwise too close to tell if one is within that margin. Signs are counted likewise. A percentage is null where the mean size is within the margin. Agreement between methods doesn't show that they're right.", "quantities": [{"quantity": "the binding energy against the free atoms or radicals, in eV, with the Fermi level at mid-gap in amorphous Al₂O₃", "methods_and_checks": ["Plane-wave PAW DFT, with waves that fade out about a cutoff of 510 eV and end at 561, the one k-point (¼, ¼, ¼) and 0.01 eV of Gaussian smearing. The meta-GGA r²SCAN and the screened hybrid HSE06 each relaxed all the atoms, at a fixed lattice. The learned potential PET-MAD proposed the forms. Each defect is in its lowest held charge, and a group such as OH is whole unless a note says otherwise. A layer's band edges are calculated apart, in the same functional on a k-mesh, and lined up by the potential at its inner atoms. They are the bulk material's, and lack a thin layer's confinement, though a monolayer's are those of the lone sheet. A crystal's have r²SCAN's shift from spin–orbit coupling, which nothing else has, and a glass's lie in the tails of its bands. Against 10 measured activation energies of H₂'s reaction with dangling bonds and of the H's loss, with zero-point terms, HSE06 was 0.35 eV off on average (16% of their size). That missed our marks, but beat predicting no change between like cases. The others' mean misses were: HISS 0.36 eV (17%), r²SCAN 0.39 eV (18%). At the Si and Ge of a channel, its barriers counted from H₂ in the gas were on average 0.33 eV too low (21%), and its energies to free an H atom 0.48 eV too high (18%). Some of the measured barriers count from H₂ dissolved in the oxide, which could move that first error by 0.1 eV (6%) either way. Those are all in Si, SiGe, SiC or SiO₂, and no other material's, passivant's or step's energy was checked. r²SCAN's anharmonic X–H stretches were on average 2.6% from 12 measured ones, some of them on free surfaces. That failed our check, as it did no better between like cases than predicting no change. Against 10 measured levels of dangling bonds at Si and SiC under SiO₂, HSE06 was 0.58 eV off on average (28% of the gap). That failed our check, as it did no better between like cases than predicting no change. On Si its +1/0 levels were on average 0.31 eV too low (28%), and its 0/−1 levels 0.13 eV too high (12%). On SiC those of a C adatom over a second-layer C, which may not be the measured centre, were 2.01 eV too high (62%). Against 46 measured levels of main-group defects in bulk crystals, placed in the middle of such stacks' channels, HSE06 gave a value for 43, and was 0.13 eV off on average (7% of the gap). That missed our marks, but beat predicting no change between like cases. Against 24 measured levels of transition metals placed likewise, HSE06 was 0.18 eV off on average (13% of the gap). That passed our check. Against 9 measured levels in insulators, which are less surely assigned, HSE06 gave a value for 7, and was 0.54 eV off on average (8% of the insulator's calculated gap), mostly too low. That missed our marks, but beat predicting no change between like cases. Against 36 measured valence offsets at insulators, HSE06 was 0.73 eV off on average (36% of their size), mostly too low. That missed our marks, but beat predicting no change between like cases. HSE06's isotropic hyperfine couplings were a median of 22% from 9 measured ones. That missed our marks, but beat predicting no change between like cases."], "members": [{"member": "at a depth of 1.2 Å (O118, which was bonded to three Al)", "note": "At mid-gap HSE06 has the charge +2 when bare, and +1 with the passivant. In HSE06's charge +3 the passivant has left the vacancy's neighbours, and bonds only to O121. The vacancy has itself moved or spread, so that charge's energies and levels include a rearrangement, which the bare defect's may lack. In HSE06's charge +2 the passivant has left the vacancy's neighbours, and bonds only to O121. That charge's energies and levels are those of the open vacancy with the passivant beside it. Bare: In r²SCAN charge +2 lies 0.68 eV lower, by its relaxation alone, once the defect has moved to a site nearby, which isn't counted here. Bare: In HSE06 these atoms have left their sites in the clean stack, by up to 1.9 Å: in charge +2, Al8. The energies and levels of such a charge include that rearrangement. With the passivant: In HSE06 these atoms have left their sites in the clean stack, by up to 1.9 Å: in charge +3, Al8, O77 and O121. The energies and levels of such a charge include that rearrangement. With the passivant: In HSE06's charge +3 the stack has rebonded well beyond the defect, and an atom over 5 Å away has moved by over 1 Å. Its energy and levels include that rearrangement."}, {"member": "at a depth of 2.1 Å (O98, which was bonded to three Al)", "note": "At mid-gap HSE06 has the charge +2 when bare, and +1 with the passivant. In HSE06's charge +3 the passivant has left the vacancy's neighbours, and bonds only to O218. That charge's energies and levels are those of the open vacancy with the passivant beside it. In HSE06's charge +2 the passivant has left the vacancy's neighbours, and bonds only to O218. That charge's energies and levels are those of the open vacancy with the passivant beside it. In HSE06's charge −1 the passivated vacancy has moved or spread, by the test that the bare one has. Such a charge's energies and levels include that rearrangement. Bare: In HSE06 the far atoms' potential fits the model of charge +2 poorly, so its correction is less sure. With the passivant: In HSE06 these atoms have left their sites in the clean stack, by up to 2.2 Å: in charge −1, H236 and O94. The energies and levels of such a charge include that rearrangement. With the passivant: In HSE06 the far atoms' potential fits the model of charge +3 poorly, so its correction is less sure.", "HSE06": 2.11, "HISS": 1.96, "r²SCAN": 2.67}, {"member": "at a depth of 2.6 Å (O194, which was bonded to three Al)", "note": "At mid-gap HSE06 has the charge +2 when bare, and +1 with the passivant. In HSE06's charge +3 the passivant has left the vacancy's neighbours, and bonds only to O96. That charge's energies and levels are those of the open vacancy with the passivant beside it. In HSE06's charge +2 the passivant has left the vacancy's neighbours, and bonds only to O71. That charge's energies and levels are those of the open vacancy with the passivant beside it. This site's other passivants may count from the higher form, so their energies needn't compare with these. Bare: In HSE06 these atoms have left their sites in the clean stack, by up to 1.7 Å: in charge +2, Al13 and O188; in charge −1 and −2, Al13. The energies and levels of such a charge include that rearrangement. Bare: In HSE06's charge +2, −1 and −2 the stack has rebonded well beyond the defect, and an atom over 5 Å away has moved by over 1 Å. Its energy and levels include that rearrangement. With the passivant: In HSE06 these atoms have left their sites in the clean stack, by up to 2.7 Å: in charge +3, Al13 and O188; in charge 0, H236; in charge −1, H236 and Al13. The energies and levels of such a charge include that rearrangement. With the passivant: In HSE06's charge +3 and −1 the stack has rebonded well beyond the defect, and an atom over 5 Å away has moved by over 1 Å. Its energy and levels include that rearrangement. With the passivant: In HSE06 the far atoms' potential fits the model of charge −1 poorly, so its correction is less sure. "}, {"member": "at a depth of 5.2 Å (O175, which was bonded to four Al)", "note": "At mid-gap HSE06 has the charge +2 when bare, and +3 with the passivant. In HSE06's charge +3 the passivant has left the vacancy's neighbours, and bonds only to O191 and O81. That charge's energies and levels are those of the open vacancy with the passivant beside it. This site's other passivants may count from the higher form, so their energies needn't compare with these. Bare: In r²SCAN charge +2 lies 0.18 eV lower, by its relaxation alone, once the defect has moved to a site nearby, which isn't counted here. Bare: In HSE06 these atoms have left their sites in the clean stack, by up to 1.8 Å: in charge +2, +1 and 0, O73. The energies and levels of such a charge include that rearrangement. Bare: In HSE06's charge +2, +1 and 0 the stack has rebonded well beyond the defect, and an atom over 5 Å away has moved by over 1 Å. Its energy and levels include that rearrangement. With the passivant: In HSE06 these atoms have left their sites in the clean stack, by up to 2.9 Å: in charge +3, O73; in charge +1, H236 and O73. The energies and levels of such a charge include that rearrangement. With the passivant: In HSE06's charge +3 and +1 the stack has rebonded well beyond the defect, and an atom over 5 Å away has moved by over 1 Å. Its energy and levels include that rearrangement. With the passivant: In HSE06 the far atoms' potential fits the model of charge +3 poorly, so its correction is less sure. "}]}, {"quantity": "the energy that passivation takes up, in eV, with atoms exchanged with their elements and the Fermi level at mid-gap in amorphous Al₂O₃", "methods_and_checks": ["Plane-wave PAW DFT, with waves that fade out about a cutoff of 510 eV and end at 561, the one k-point (¼, ¼, ¼) and 0.01 eV of Gaussian smearing. The meta-GGA r²SCAN and the screened hybrid HSE06 each relaxed all the atoms, at a fixed lattice. The learned potential PET-MAD proposed the forms. Each defect is in its lowest held charge, and a group such as OH is whole unless a note says otherwise. A layer's band edges are calculated apart, in the same functional on a k-mesh, and lined up by the potential at its inner atoms. They are the bulk material's, and lack a thin layer's confinement, though a monolayer's are those of the lone sheet. A crystal's have r²SCAN's shift from spin–orbit coupling, which nothing else has, and a glass's lie in the tails of its bands. Against 10 measured activation energies of H₂'s reaction with dangling bonds and of the H's loss, with zero-point terms, HSE06 was 0.35 eV off on average (16% of their size). That missed our marks, but beat predicting no change between like cases. The others' mean misses were: HISS 0.36 eV (17%), r²SCAN 0.39 eV (18%). At the Si and Ge of a channel, its barriers counted from H₂ in the gas were on average 0.33 eV too low (21%), and its energies to free an H atom 0.48 eV too high (18%). Some of the measured barriers count from H₂ dissolved in the oxide, which could move that first error by 0.1 eV (6%) either way. Those are all in Si, SiGe, SiC or SiO₂, and no other material's, passivant's or step's energy was checked. r²SCAN's anharmonic X–H stretches were on average 2.6% from 12 measured ones, some of them on free surfaces. That failed our check, as it did no better between like cases than predicting no change. Against 10 measured levels of dangling bonds at Si and SiC under SiO₂, HSE06 was 0.58 eV off on average (28% of the gap). That failed our check, as it did no better between like cases than predicting no change. On Si its +1/0 levels were on average 0.31 eV too low (28%), and its 0/−1 levels 0.13 eV too high (12%). On SiC those of a C adatom over a second-layer C, which may not be the measured centre, were 2.01 eV too high (62%). Against 46 measured levels of main-group defects in bulk crystals, placed in the middle of such stacks' channels, HSE06 gave a value for 43, and was 0.13 eV off on average (7% of the gap). That missed our marks, but beat predicting no change between like cases. Against 24 measured levels of transition metals placed likewise, HSE06 was 0.18 eV off on average (13% of the gap). That passed our check. Against 9 measured levels in insulators, which are less surely assigned, HSE06 gave a value for 7, and was 0.54 eV off on average (8% of the insulator's calculated gap), mostly too low. That missed our marks, but beat predicting no change between like cases. Against 36 measured valence offsets at insulators, HSE06 was 0.73 eV off on average (36% of their size), mostly too low. That missed our marks, but beat predicting no change between like cases. HSE06's isotropic hyperfine couplings were a median of 22% from 9 measured ones. That missed our marks, but beat predicting no change between like cases."], "members": [{"member": "at a depth of 1.2 Å (O118, which was bonded to three Al)", "note": "At mid-gap HSE06 has the charge +2 when bare, and +1 with the passivant. In HSE06's charge +3 the passivant has left the vacancy's neighbours, and bonds only to O121. The vacancy has itself moved or spread, so that charge's energies and levels include a rearrangement, which the bare defect's may lack. In HSE06's charge +2 the passivant has left the vacancy's neighbours, and bonds only to O121. That charge's energies and levels are those of the open vacancy with the passivant beside it. Bare: In r²SCAN charge +2 lies 0.68 eV lower, by its relaxation alone, once the defect has moved to a site nearby, which isn't counted here. Bare: In HSE06 these atoms have left their sites in the clean stack, by up to 1.9 Å: in charge +2, Al8. The energies and levels of such a charge include that rearrangement. With the passivant: In HSE06 these atoms have left their sites in the clean stack, by up to 1.9 Å: in charge +3, Al8, O77 and O121. The energies and levels of such a charge include that rearrangement. With the passivant: In HSE06's charge +3 the stack has rebonded well beyond the defect, and an atom over 5 Å away has moved by over 1 Å. Its energy and levels include that rearrangement.", "r²SCAN": -0.6}, {"member": "at a depth of 2.1 Å (O98, which was bonded to three Al)", "note": "At mid-gap HSE06 has the charge +2 when bare, and +1 with the passivant. In HSE06's charge +3 the passivant has left the vacancy's neighbours, and bonds only to O218. That charge's energies and levels are those of the open vacancy with the passivant beside it. In HSE06's charge +2 the passivant has left the vacancy's neighbours, and bonds only to O218. That charge's energies and levels are those of the open vacancy with the passivant beside it. In HSE06's charge −1 the passivated vacancy has moved or spread, by the test that the bare one has. Such a charge's energies and levels include that rearrangement. Bare: In HSE06 the far atoms' potential fits the model of charge +2 poorly, so its correction is less sure. With the passivant: In HSE06 these atoms have left their sites in the clean stack, by up to 2.2 Å: in charge −1, H236 and O94. The energies and levels of such a charge include that rearrangement. With the passivant: In HSE06 the far atoms' potential fits the model of charge +3 poorly, so its correction is less sure.", "HISS": 0.31, "r²SCAN": -0.33}, {"member": "at a depth of 2.6 Å (O194, which was bonded to three Al)", "note": "At mid-gap HSE06 has the charge +2 when bare, and +1 with the passivant. In HSE06's charge +3 the passivant has left the vacancy's neighbours, and bonds only to O96. That charge's energies and levels are those of the open vacancy with the passivant beside it. In HSE06's charge +2 the passivant has left the vacancy's neighbours, and bonds only to O71. That charge's energies and levels are those of the open vacancy with the passivant beside it. This site's other passivants may count from the higher form, so their energies needn't compare with these. Bare: In HSE06 these atoms have left their sites in the clean stack, by up to 1.7 Å: in charge +2, Al13 and O188; in charge −1 and −2, Al13. The energies and levels of such a charge include that rearrangement. Bare: In HSE06's charge +2, −1 and −2 the stack has rebonded well beyond the defect, and an atom over 5 Å away has moved by over 1 Å. Its energy and levels include that rearrangement. With the passivant: In HSE06 these atoms have left their sites in the clean stack, by up to 2.7 Å: in charge +3, Al13 and O188; in charge 0, H236; in charge −1, H236 and Al13. The energies and levels of such a charge include that rearrangement. With the passivant: In HSE06's charge +3 and −1 the stack has rebonded well beyond the defect, and an atom over 5 Å away has moved by over 1 Å. Its energy and levels include that rearrangement. With the passivant: In HSE06 the far atoms' potential fits the model of charge −1 poorly, so its correction is less sure. "}, {"member": "at a depth of 5.2 Å (O175, which was bonded to four Al)", "note": "At mid-gap HSE06 has the charge +2 when bare, and +3 with the passivant. In HSE06's charge +3 the passivant has left the vacancy's neighbours, and bonds only to O191 and O81. That charge's energies and levels are those of the open vacancy with the passivant beside it. This site's other passivants may count from the higher form, so their energies needn't compare with these. Bare: In r²SCAN charge +2 lies 0.18 eV lower, by its relaxation alone, once the defect has moved to a site nearby, which isn't counted here. Bare: In HSE06 these atoms have left their sites in the clean stack, by up to 1.8 Å: in charge +2, +1 and 0, O73. The energies and levels of such a charge include that rearrangement. Bare: In HSE06's charge +2, +1 and 0 the stack has rebonded well beyond the defect, and an atom over 5 Å away has moved by over 1 Å. Its energy and levels include that rearrangement. With the passivant: In HSE06 these atoms have left their sites in the clean stack, by up to 2.9 Å: in charge +3, O73; in charge +1, H236 and O73. The energies and levels of such a charge include that rearrangement. With the passivant: In HSE06's charge +3 and +1 the stack has rebonded well beyond the defect, and an atom over 5 Å away has moved by over 1 Å. Its energy and levels include that rearrangement. With the passivant: In HSE06 the far atoms' potential fits the model of charge +3 poorly, so its correction is less sure. ", "r²SCAN": -0.3}]}, {"quantity": "the level +3/+2 with the passivant, in eV over the valence edge of amorphous Al₂O₃", "methods_and_checks": ["Plane-wave PAW DFT, with waves that fade out about a cutoff of 510 eV and end at 561, the one k-point (¼, ¼, ¼) and 0.01 eV of Gaussian smearing. The meta-GGA r²SCAN and the screened hybrid HSE06 each relaxed all the atoms, at a fixed lattice. The learned potential PET-MAD proposed the forms. Each defect is in its lowest held charge, and a group such as OH is whole unless a note says otherwise. A layer's band edges are calculated apart, in the same functional on a k-mesh, and lined up by the potential at its inner atoms. They are the bulk material's, and lack a thin layer's confinement, though a monolayer's are those of the lone sheet. A crystal's have r²SCAN's shift from spin–orbit coupling, which nothing else has, and a glass's lie in the tails of its bands. Against 10 measured activation energies of H₂'s reaction with dangling bonds and of the H's loss, with zero-point terms, HSE06 was 0.35 eV off on average (16% of their size). That missed our marks, but beat predicting no change between like cases. The others' mean misses were: HISS 0.36 eV (17%), r²SCAN 0.39 eV (18%). At the Si and Ge of a channel, its barriers counted from H₂ in the gas were on average 0.33 eV too low (21%), and its energies to free an H atom 0.48 eV too high (18%). Some of the measured barriers count from H₂ dissolved in the oxide, which could move that first error by 0.1 eV (6%) either way. Those are all in Si, SiGe, SiC or SiO₂, and no other material's, passivant's or step's energy was checked. r²SCAN's anharmonic X–H stretches were on average 2.6% from 12 measured ones, some of them on free surfaces. That failed our check, as it did no better between like cases than predicting no change. Against 10 measured levels of dangling bonds at Si and SiC under SiO₂, HSE06 was 0.58 eV off on average (28% of the gap). That failed our check, as it did no better between like cases than predicting no change. On Si its +1/0 levels were on average 0.31 eV too low (28%), and its 0/−1 levels 0.13 eV too high (12%). On SiC those of a C adatom over a second-layer C, which may not be the measured centre, were 2.01 eV too high (62%). Against 46 measured levels of main-group defects in bulk crystals, placed in the middle of such stacks' channels, HSE06 gave a value for 43, and was 0.13 eV off on average (7% of the gap). That missed our marks, but beat predicting no change between like cases. Against 24 measured levels of transition metals placed likewise, HSE06 was 0.18 eV off on average (13% of the gap). That passed our check. Against 9 measured levels in insulators, which are less surely assigned, HSE06 gave a value for 7, and was 0.54 eV off on average (8% of the insulator's calculated gap), mostly too low. That missed our marks, but beat predicting no change between like cases. Against 36 measured valence offsets at insulators, HSE06 was 0.73 eV off on average (36% of their size), mostly too low. That missed our marks, but beat predicting no change between like cases. HSE06's isotropic hyperfine couplings were a median of 22% from 9 measured ones. That missed our marks, but beat predicting no change between like cases."], "members": [{"member": "at a depth of 1.2 Å (O118, which was bonded to three Al)", "note": "In HSE06 these two charges are never the lowest together. In HSE06's charge +3 the passivant has left the vacancy's neighbours, and bonds only to O121. The vacancy has itself moved or spread, so that charge's energies and levels include a rearrangement, which the bare defect's may lack. In HSE06's charge +2 the passivant has left the vacancy's neighbours, and bonds only to O121. That charge's energies and levels are those of the open vacancy with the passivant beside it. Bare: In r²SCAN charge +2 lies 0.68 eV lower, by its relaxation alone, once the defect has moved to a site nearby, which isn't counted here. Bare: In HSE06 these atoms have left their sites in the clean stack, by up to 1.9 Å: in charge +2, Al8. The energies and levels of such a charge include that rearrangement. With the passivant: In HSE06 these atoms have left their sites in the clean stack, by up to 1.9 Å: in charge +3, Al8, O77 and O121. The energies and levels of such a charge include that rearrangement. With the passivant: In HSE06's charge +3 the stack has rebonded well beyond the defect, and an atom over 5 Å away has moved by over 1 Å. Its energy and levels include that rearrangement."}, {"member": "at a depth of 2.1 Å (O98, which was bonded to three Al)", "note": "In HSE06 these two charges are never the lowest together. In HSE06's charge +3 the passivant has left the vacancy's neighbours, and bonds only to O218. That charge's energies and levels are those of the open vacancy with the passivant beside it. In HSE06's charge +2 the passivant has left the vacancy's neighbours, and bonds only to O218. That charge's energies and levels are those of the open vacancy with the passivant beside it. In HSE06's charge −1 the passivated vacancy has moved or spread, by the test that the bare one has. Such a charge's energies and levels include that rearrangement. Bare: In HSE06 the far atoms' potential fits the model of charge +2 poorly, so its correction is less sure. With the passivant: In HSE06 these atoms have left their sites in the clean stack, by up to 2.2 Å: in charge −1, H236 and O94. The energies and levels of such a charge include that rearrangement. With the passivant: In HSE06 the far atoms' potential fits the model of charge +3 poorly, so its correction is less sure.", "HSE06": 3.61, "HISS": 4.36, "TASK": 3.3, "r²SCAN": 2.66}, {"member": "at a depth of 2.6 Å (O194, which was bonded to three Al)", "note": "In HSE06 these two charges are never the lowest together. In HSE06's charge +3 the passivant has left the vacancy's neighbours, and bonds only to O96. That charge's energies and levels are those of the open vacancy with the passivant beside it. In HSE06's charge +2 the passivant has left the vacancy's neighbours, and bonds only to O71. That charge's energies and levels are those of the open vacancy with the passivant beside it. This site's other passivants may count from the higher form, so their energies needn't compare with these. Bare: In HSE06 these atoms have left their sites in the clean stack, by up to 1.7 Å: in charge +2, Al13 and O188; in charge −1 and −2, Al13. The energies and levels of such a charge include that rearrangement. Bare: In HSE06's charge +2, −1 and −2 the stack has rebonded well beyond the defect, and an atom over 5 Å away has moved by over 1 Å. Its energy and levels include that rearrangement. With the passivant: In HSE06 these atoms have left their sites in the clean stack, by up to 2.7 Å: in charge +3, Al13 and O188; in charge 0, H236; in charge −1, H236 and Al13. The energies and levels of such a charge include that rearrangement. With the passivant: In HSE06's charge +3 and −1 the stack has rebonded well beyond the defect, and an atom over 5 Å away has moved by over 1 Å. Its energy and levels include that rearrangement. With the passivant: In HSE06 the far atoms' potential fits the model of charge −1 poorly, so its correction is less sure. ", "HSE06": 4.44, "HISS": 5.17, "r²SCAN": 3.45}]}, {"quantity": "the level +3/+1 with the passivant, in eV over the valence edge of amorphous Al₂O₃", "methods_and_checks": ["Plane-wave PAW DFT, with waves that fade out about a cutoff of 510 eV and end at 561, the one k-point (¼, ¼, ¼) and 0.01 eV of Gaussian smearing. The meta-GGA r²SCAN and the screened hybrid HSE06 each relaxed all the atoms, at a fixed lattice. The learned potential PET-MAD proposed the forms. Each defect is in its lowest held charge, and a group such as OH is whole unless a note says otherwise. A layer's band edges are calculated apart, in the same functional on a k-mesh, and lined up by the potential at its inner atoms. They are the bulk material's, and lack a thin layer's confinement, though a monolayer's are those of the lone sheet. A crystal's have r²SCAN's shift from spin–orbit coupling, which nothing else has, and a glass's lie in the tails of its bands. Against 10 measured activation energies of H₂'s reaction with dangling bonds and of the H's loss, with zero-point terms, HSE06 was 0.35 eV off on average (16% of their size). That missed our marks, but beat predicting no change between like cases. The others' mean misses were: HISS 0.36 eV (17%), r²SCAN 0.39 eV (18%). At the Si and Ge of a channel, its barriers counted from H₂ in the gas were on average 0.33 eV too low (21%), and its energies to free an H atom 0.48 eV too high (18%). Some of the measured barriers count from H₂ dissolved in the oxide, which could move that first error by 0.1 eV (6%) either way. Those are all in Si, SiGe, SiC or SiO₂, and no other material's, passivant's or step's energy was checked. r²SCAN's anharmonic X–H stretches were on average 2.6% from 12 measured ones, some of them on free surfaces. That failed our check, as it did no better between like cases than predicting no change. Against 10 measured levels of dangling bonds at Si and SiC under SiO₂, HSE06 was 0.58 eV off on average (28% of the gap). That failed our check, as it did no better between like cases than predicting no change. On Si its +1/0 levels were on average 0.31 eV too low (28%), and its 0/−1 levels 0.13 eV too high (12%). On SiC those of a C adatom over a second-layer C, which may not be the measured centre, were 2.01 eV too high (62%). Against 46 measured levels of main-group defects in bulk crystals, placed in the middle of such stacks' channels, HSE06 gave a value for 43, and was 0.13 eV off on average (7% of the gap). That missed our marks, but beat predicting no change between like cases. Against 24 measured levels of transition metals placed likewise, HSE06 was 0.18 eV off on average (13% of the gap). That passed our check. Against 9 measured levels in insulators, which are less surely assigned, HSE06 gave a value for 7, and was 0.54 eV off on average (8% of the insulator's calculated gap), mostly too low. That missed our marks, but beat predicting no change between like cases. Against 36 measured valence offsets at insulators, HSE06 was 0.73 eV off on average (36% of their size), mostly too low. That missed our marks, but beat predicting no change between like cases. HSE06's isotropic hyperfine couplings were a median of 22% from 9 measured ones. That missed our marks, but beat predicting no change between like cases."], "members": [{"member": "at a depth of 1.2 Å (O118, which was bonded to three Al)", "note": "In HSE06's charge +3 the passivant has left the vacancy's neighbours, and bonds only to O121. The vacancy has itself moved or spread, so that charge's energies and levels include a rearrangement, which the bare defect's may lack. In HSE06's charge +2 the passivant has left the vacancy's neighbours, and bonds only to O121. That charge's energies and levels are those of the open vacancy with the passivant beside it. Bare: In r²SCAN charge +2 lies 0.68 eV lower, by its relaxation alone, once the defect has moved to a site nearby, which isn't counted here. Bare: In HSE06 these atoms have left their sites in the clean stack, by up to 1.9 Å: in charge +2, Al8. The energies and levels of such a charge include that rearrangement. With the passivant: In HSE06 these atoms have left their sites in the clean stack, by up to 1.9 Å: in charge +3, Al8, O77 and O121. The energies and levels of such a charge include that rearrangement. With the passivant: In HSE06's charge +3 the stack has rebonded well beyond the defect, and an atom over 5 Å away has moved by over 1 Å. Its energy and levels include that rearrangement.", "HSE06": 2.3, "HISS": 2.82, "TASK": 1.98, "r²SCAN": 1.39}, {"member": "at a depth of 2.1 Å (O98, which was bonded to three Al)", "note": "In HSE06's charge +3 the passivant has left the vacancy's neighbours, and bonds only to O218. That charge's energies and levels are those of the open vacancy with the passivant beside it. In HSE06's charge +2 the passivant has left the vacancy's neighbours, and bonds only to O218. That charge's energies and levels are those of the open vacancy with the passivant beside it. In HSE06's charge −1 the passivated vacancy has moved or spread, by the test that the bare one has. Such a charge's energies and levels include that rearrangement. Bare: In HSE06 the far atoms' potential fits the model of charge +2 poorly, so its correction is less sure. With the passivant: In HSE06 these atoms have left their sites in the clean stack, by up to 2.2 Å: in charge −1, H236 and O94. The energies and levels of such a charge include that rearrangement. With the passivant: In HSE06 the far atoms' potential fits the model of charge +3 poorly, so its correction is less sure.", "HSE06": 2.29, "TASK": 1.36, "r²SCAN": 1.34}, {"member": "at a depth of 2.6 Å (O194, which was bonded to three Al)", "note": "In HSE06's charge +3 the passivant has left the vacancy's neighbours, and bonds only to O96. That charge's energies and levels are those of the open vacancy with the passivant beside it. In HSE06's charge +2 the passivant has left the vacancy's neighbours, and bonds only to O71. That charge's energies and levels are those of the open vacancy with the passivant beside it. This site's other passivants may count from the higher form, so their energies needn't compare with these. Bare: In HSE06 these atoms have left their sites in the clean stack, by up to 1.7 Å: in charge +2, Al13 and O188; in charge −1 and −2, Al13. The energies and levels of such a charge include that rearrangement. Bare: In HSE06's charge +2, −1 and −2 the stack has rebonded well beyond the defect, and an atom over 5 Å away has moved by over 1 Å. Its energy and levels include that rearrangement. With the passivant: In HSE06 these atoms have left their sites in the clean stack, by up to 2.7 Å: in charge +3, Al13 and O188; in charge 0, H236; in charge −1, H236 and Al13. The energies and levels of such a charge include that rearrangement. With the passivant: In HSE06's charge +3 and −1 the stack has rebonded well beyond the defect, and an atom over 5 Å away has moved by over 1 Å. Its energy and levels include that rearrangement. With the passivant: In HSE06 the far atoms' potential fits the model of charge −1 poorly, so its correction is less sure. ", "HSE06": 2.67, "HISS": 3.28, "TASK": 1.54, "r²SCAN": 1.74}, {"member": "at a depth of 5.2 Å (O175, which was bonded to four Al)", "note": "In HSE06's charge +3 the passivant has left the vacancy's neighbours, and bonds only to O191 and O81. That charge's energies and levels are those of the open vacancy with the passivant beside it. This site's other passivants may count from the higher form, so their energies needn't compare with these. Bare: In r²SCAN charge +2 lies 0.18 eV lower, by its relaxation alone, once the defect has moved to a site nearby, which isn't counted here. Bare: In HSE06 these atoms have left their sites in the clean stack, by up to 1.8 Å: in charge +2, +1 and 0, O73. The energies and levels of such a charge include that rearrangement. Bare: In HSE06's charge +2, +1 and 0 the stack has rebonded well beyond the defect, and an atom over 5 Å away has moved by over 1 Å. Its energy and levels include that rearrangement. With the passivant: In HSE06 these atoms have left their sites in the clean stack, by up to 2.9 Å: in charge +3, O73; in charge +1, H236 and O73. The energies and levels of such a charge include that rearrangement. With the passivant: In HSE06's charge +3 and +1 the stack has rebonded well beyond the defect, and an atom over 5 Å away has moved by over 1 Å. Its energy and levels include that rearrangement. With the passivant: In HSE06 the far atoms' potential fits the model of charge +3 poorly, so its correction is less sure. ", "HSE06": 3.47, "HISS": 4.1, "TASK": 2.52, "r²SCAN": 2.53}]}, {"quantity": "the level +2/+1 with the passivant, in eV over the valence edge of amorphous Al₂O₃", "methods_and_checks": ["Plane-wave PAW DFT, with waves that fade out about a cutoff of 510 eV and end at 561, the one k-point (¼, ¼, ¼) and 0.01 eV of Gaussian smearing. The meta-GGA r²SCAN and the screened hybrid HSE06 each relaxed all the atoms, at a fixed lattice. The learned potential PET-MAD proposed the forms. Each defect is in its lowest held charge, and a group such as OH is whole unless a note says otherwise. A layer's band edges are calculated apart, in the same functional on a k-mesh, and lined up by the potential at its inner atoms. They are the bulk material's, and lack a thin layer's confinement, though a monolayer's are those of the lone sheet. A crystal's have r²SCAN's shift from spin–orbit coupling, which nothing else has, and a glass's lie in the tails of its bands. Against 10 measured activation energies of H₂'s reaction with dangling bonds and of the H's loss, with zero-point terms, HSE06 was 0.35 eV off on average (16% of their size). That missed our marks, but beat predicting no change between like cases. The others' mean misses were: HISS 0.36 eV (17%), r²SCAN 0.39 eV (18%). At the Si and Ge of a channel, its barriers counted from H₂ in the gas were on average 0.33 eV too low (21%), and its energies to free an H atom 0.48 eV too high (18%). Some of the measured barriers count from H₂ dissolved in the oxide, which could move that first error by 0.1 eV (6%) either way. Those are all in Si, SiGe, SiC or SiO₂, and no other material's, passivant's or step's energy was checked. r²SCAN's anharmonic X–H stretches were on average 2.6% from 12 measured ones, some of them on free surfaces. That failed our check, as it did no better between like cases than predicting no change. Against 10 measured levels of dangling bonds at Si and SiC under SiO₂, HSE06 was 0.58 eV off on average (28% of the gap). That failed our check, as it did no better between like cases than predicting no change. On Si its +1/0 levels were on average 0.31 eV too low (28%), and its 0/−1 levels 0.13 eV too high (12%). On SiC those of a C adatom over a second-layer C, which may not be the measured centre, were 2.01 eV too high (62%). Against 46 measured levels of main-group defects in bulk crystals, placed in the middle of such stacks' channels, HSE06 gave a value for 43, and was 0.13 eV off on average (7% of the gap). That missed our marks, but beat predicting no change between like cases. Against 24 measured levels of transition metals placed likewise, HSE06 was 0.18 eV off on average (13% of the gap). That passed our check. Against 9 measured levels in insulators, which are less surely assigned, HSE06 gave a value for 7, and was 0.54 eV off on average (8% of the insulator's calculated gap), mostly too low. That missed our marks, but beat predicting no change between like cases. Against 36 measured valence offsets at insulators, HSE06 was 0.73 eV off on average (36% of their size), mostly too low. That missed our marks, but beat predicting no change between like cases. HSE06's isotropic hyperfine couplings were a median of 22% from 9 measured ones. That missed our marks, but beat predicting no change between like cases."], "members": [{"member": "at a depth of 1.2 Å (O118, which was bonded to three Al)", "note": "In HSE06 these two charges are never the lowest together. In HSE06's charge +3 the passivant has left the vacancy's neighbours, and bonds only to O121. The vacancy has itself moved or spread, so that charge's energies and levels include a rearrangement, which the bare defect's may lack. In HSE06's charge +2 the passivant has left the vacancy's neighbours, and bonds only to O121. That charge's energies and levels are those of the open vacancy with the passivant beside it. Bare: In r²SCAN charge +2 lies 0.68 eV lower, by its relaxation alone, once the defect has moved to a site nearby, which isn't counted here. Bare: In HSE06 these atoms have left their sites in the clean stack, by up to 1.9 Å: in charge +2, Al8. The energies and levels of such a charge include that rearrangement. With the passivant: In HSE06 these atoms have left their sites in the clean stack, by up to 1.9 Å: in charge +3, Al8, O77 and O121. The energies and levels of such a charge include that rearrangement. With the passivant: In HSE06's charge +3 the stack has rebonded well beyond the defect, and an atom over 5 Å away has moved by over 1 Å. Its energy and levels include that rearrangement.", "HISS": 1.28, "TASK": -0.46, "r²SCAN": -0.2}, {"member": "at a depth of 2.1 Å (O98, which was bonded to three Al)", "note": "In HSE06 these two charges are never the lowest together. In HSE06's charge +3 the passivant has left the vacancy's neighbours, and bonds only to O218. That charge's energies and levels are those of the open vacancy with the passivant beside it. In HSE06's charge +2 the passivant has left the vacancy's neighbours, and bonds only to O218. That charge's energies and levels are those of the open vacancy with the passivant beside it. In HSE06's charge −1 the passivated vacancy has moved or spread, by the test that the bare one has. Such a charge's energies and levels include that rearrangement. Bare: In HSE06 the far atoms' potential fits the model of charge +2 poorly, so its correction is less sure. With the passivant: In HSE06 these atoms have left their sites in the clean stack, by up to 2.2 Å: in charge −1, H236 and O94. The energies and levels of such a charge include that rearrangement. With the passivant: In HSE06 the far atoms' potential fits the model of charge +3 poorly, so its correction is less sure.", "HSE06": 0.97, "HISS": 1.52, "TASK": -0.58, "r²SCAN": 0.01}, {"member": "at a depth of 2.6 Å (O194, which was bonded to three Al)", "note": "In HSE06 these two charges are never the lowest together. In HSE06's charge +3 the passivant has left the vacancy's neighbours, and bonds only to O96. That charge's energies and levels are those of the open vacancy with the passivant beside it. In HSE06's charge +2 the passivant has left the vacancy's neighbours, and bonds only to O71. That charge's energies and levels are those of the open vacancy with the passivant beside it. This site's other passivants may count from the higher form, so their energies needn't compare with these. Bare: In HSE06 these atoms have left their sites in the clean stack, by up to 1.7 Å: in charge +2, Al13 and O188; in charge −1 and −2, Al13. The energies and levels of such a charge include that rearrangement. Bare: In HSE06's charge +2, −1 and −2 the stack has rebonded well beyond the defect, and an atom over 5 Å away has moved by over 1 Å. Its energy and levels include that rearrangement. With the passivant: In HSE06 these atoms have left their sites in the clean stack, by up to 2.7 Å: in charge +3, Al13 and O188; in charge 0, H236; in charge −1, H236 and Al13. The energies and levels of such a charge include that rearrangement. With the passivant: In HSE06's charge +3 and −1 the stack has rebonded well beyond the defect, and an atom over 5 Å away has moved by over 1 Å. Its energy and levels include that rearrangement. With the passivant: In HSE06 the far atoms' potential fits the model of charge −1 poorly, so its correction is less sure. ", "HSE06": 0.9, "HISS": 1.4, "TASK": -0.06, "r²SCAN": 0.03}]}, {"quantity": "the level +1/0 with the passivant, in eV over the valence edge of amorphous Al₂O₃", "methods_and_checks": ["Plane-wave PAW DFT, with waves that fade out about a cutoff of 510 eV and end at 561, the one k-point (¼, ¼, ¼) and 0.01 eV of Gaussian smearing. The meta-GGA r²SCAN and the screened hybrid HSE06 each relaxed all the atoms, at a fixed lattice. The learned potential PET-MAD proposed the forms. Each defect is in its lowest held charge, and a group such as OH is whole unless a note says otherwise. A layer's band edges are calculated apart, in the same functional on a k-mesh, and lined up by the potential at its inner atoms. They are the bulk material's, and lack a thin layer's confinement, though a monolayer's are those of the lone sheet. A crystal's have r²SCAN's shift from spin–orbit coupling, which nothing else has, and a glass's lie in the tails of its bands. Against 10 measured activation energies of H₂'s reaction with dangling bonds and of the H's loss, with zero-point terms, HSE06 was 0.35 eV off on average (16% of their size). That missed our marks, but beat predicting no change between like cases. The others' mean misses were: HISS 0.36 eV (17%), r²SCAN 0.39 eV (18%). At the Si and Ge of a channel, its barriers counted from H₂ in the gas were on average 0.33 eV too low (21%), and its energies to free an H atom 0.48 eV too high (18%). Some of the measured barriers count from H₂ dissolved in the oxide, which could move that first error by 0.1 eV (6%) either way. Those are all in Si, SiGe, SiC or SiO₂, and no other material's, passivant's or step's energy was checked. r²SCAN's anharmonic X–H stretches were on average 2.6% from 12 measured ones, some of them on free surfaces. That failed our check, as it did no better between like cases than predicting no change. Against 10 measured levels of dangling bonds at Si and SiC under SiO₂, HSE06 was 0.58 eV off on average (28% of the gap). That failed our check, as it did no better between like cases than predicting no change. On Si its +1/0 levels were on average 0.31 eV too low (28%), and its 0/−1 levels 0.13 eV too high (12%). On SiC those of a C adatom over a second-layer C, which may not be the measured centre, were 2.01 eV too high (62%). Against 46 measured levels of main-group defects in bulk crystals, placed in the middle of such stacks' channels, HSE06 gave a value for 43, and was 0.13 eV off on average (7% of the gap). That missed our marks, but beat predicting no change between like cases. Against 24 measured levels of transition metals placed likewise, HSE06 was 0.18 eV off on average (13% of the gap). That passed our check. Against 9 measured levels in insulators, which are less surely assigned, HSE06 gave a value for 7, and was 0.54 eV off on average (8% of the insulator's calculated gap), mostly too low. That missed our marks, but beat predicting no change between like cases. Against 36 measured valence offsets at insulators, HSE06 was 0.73 eV off on average (36% of their size), mostly too low. That missed our marks, but beat predicting no change between like cases. HSE06's isotropic hyperfine couplings were a median of 22% from 9 measured ones. That missed our marks, but beat predicting no change between like cases."], "members": [{"member": "at a depth of 1.2 Å (O118, which was bonded to three Al)", "note": "In HSE06 these two charges are never the lowest together. In HSE06's charge +3 the passivant has left the vacancy's neighbours, and bonds only to O121. The vacancy has itself moved or spread, so that charge's energies and levels include a rearrangement, which the bare defect's may lack. In HSE06's charge +2 the passivant has left the vacancy's neighbours, and bonds only to O121. That charge's energies and levels are those of the open vacancy with the passivant beside it. Bare: In r²SCAN charge +2 lies 0.68 eV lower, by its relaxation alone, once the defect has moved to a site nearby, which isn't counted here. Bare: In HSE06 these atoms have left their sites in the clean stack, by up to 1.9 Å: in charge +2, Al8. The energies and levels of such a charge include that rearrangement. With the passivant: In HSE06 these atoms have left their sites in the clean stack, by up to 1.9 Å: in charge +3, Al8, O77 and O121. The energies and levels of such a charge include that rearrangement. With the passivant: In HSE06's charge +3 the stack has rebonded well beyond the defect, and an atom over 5 Å away has moved by over 1 Å. Its energy and levels include that rearrangement.", "HSE06": 5.03, "HISS": 5.91, "TASK": 4.25, "r²SCAN": 4.13}, {"member": "at a depth of 2.1 Å (O98, which was bonded to three Al)", "note": "In HSE06 these two charges are never the lowest together. In HSE06's charge +3 the passivant has left the vacancy's neighbours, and bonds only to O218. That charge's energies and levels are those of the open vacancy with the passivant beside it. In HSE06's charge +2 the passivant has left the vacancy's neighbours, and bonds only to O218. That charge's energies and levels are those of the open vacancy with the passivant beside it. In HSE06's charge −1 the passivated vacancy has moved or spread, by the test that the bare one has. Such a charge's energies and levels include that rearrangement. Bare: In HSE06 the far atoms' potential fits the model of charge +2 poorly, so its correction is less sure. With the passivant: In HSE06 these atoms have left their sites in the clean stack, by up to 2.2 Å: in charge −1, H236 and O94. The energies and levels of such a charge include that rearrangement. With the passivant: In HSE06 the far atoms' potential fits the model of charge +3 poorly, so its correction is less sure.", "HSE06": 4.96, "HISS": 5.71, "TASK": 4.72, "r²SCAN": 4.06}, {"member": "at a depth of 2.6 Å (O194, which was bonded to three Al)", "note": "In HSE06 these two charges are never the lowest together. In HSE06's charge +3 the passivant has left the vacancy's neighbours, and bonds only to O96. That charge's energies and levels are those of the open vacancy with the passivant beside it. In HSE06's charge +2 the passivant has left the vacancy's neighbours, and bonds only to O71. That charge's energies and levels are those of the open vacancy with the passivant beside it. This site's other passivants may count from the higher form, so their energies needn't compare with these. Bare: In HSE06 these atoms have left their sites in the clean stack, by up to 1.7 Å: in charge +2, Al13 and O188; in charge −1 and −2, Al13. The energies and levels of such a charge include that rearrangement. Bare: In HSE06's charge +2, −1 and −2 the stack has rebonded well beyond the defect, and an atom over 5 Å away has moved by over 1 Å. Its energy and levels include that rearrangement. With the passivant: In HSE06 these atoms have left their sites in the clean stack, by up to 2.7 Å: in charge +3, Al13 and O188; in charge 0, H236; in charge −1, H236 and Al13. The energies and levels of such a charge include that rearrangement. With the passivant: In HSE06's charge +3 and −1 the stack has rebonded well beyond the defect, and an atom over 5 Å away has moved by over 1 Å. Its energy and levels include that rearrangement. With the passivant: In HSE06 the far atoms' potential fits the model of charge −1 poorly, so its correction is less sure. ", "HSE06": 5.05, "HISS": 5.86, "TASK": 4.73, "r²SCAN": 4.12}, {"member": "at a depth of 5.2 Å (O175, which was bonded to four Al)", "note": "In HSE06 these two charges are never the lowest together. In HSE06's charge +3 the passivant has left the vacancy's neighbours, and bonds only to O191 and O81. That charge's energies and levels are those of the open vacancy with the passivant beside it. This site's other passivants may count from the higher form, so their energies needn't compare with these. Bare: In r²SCAN charge +2 lies 0.18 eV lower, by its relaxation alone, once the defect has moved to a site nearby, which isn't counted here. Bare: In HSE06 these atoms have left their sites in the clean stack, by up to 1.8 Å: in charge +2, +1 and 0, O73. The energies and levels of such a charge include that rearrangement. Bare: In HSE06's charge +2, +1 and 0 the stack has rebonded well beyond the defect, and an atom over 5 Å away has moved by over 1 Å. Its energy and levels include that rearrangement. With the passivant: In HSE06 these atoms have left their sites in the clean stack, by up to 2.9 Å: in charge +3, O73; in charge +1, H236 and O73. The energies and levels of such a charge include that rearrangement. With the passivant: In HSE06's charge +3 and +1 the stack has rebonded well beyond the defect, and an atom over 5 Å away has moved by over 1 Å. Its energy and levels include that rearrangement. With the passivant: In HSE06 the far atoms' potential fits the model of charge +3 poorly, so its correction is less sure. ", "HSE06": 5.34, "HISS": 5.95, "TASK": 5.52}], "agreement": {"margin": 0.05, "HISS against HSE06": {"on_each_member's_sign": {"agree": 4, "disagree": 0}, "on_each_pair's_order": {"agree": 4, "disagree": 0, "too_close_to_tell": 2}, "mean_difference": 0.763, "mean_absolute_difference_as_percent_of_the_mean_size": 15.0, "mean_absolute_difference_in_changes_between_members_as_percent_of_their_mean_size": 75.0}, "TASK against HSE06": {"on_each_member's_sign": {"agree": 4, "disagree": 0}, "on_each_pair's_order": {"agree": 3, "disagree": 1, "too_close_to_tell": 2}, "mean_difference": -0.29, "mean_absolute_difference_as_percent_of_the_mean_size": 7.5, "mean_absolute_difference_in_changes_between_members_as_percent_of_their_mean_size": 255.2}, "r²SCAN against HSE06": {"on_each_member's_sign": {"agree": 3, "disagree": 0}, "on_each_pair's_order": {"agree": 2, "disagree": 0, "too_close_to_tell": 1}, "mean_difference": -0.91, "mean_absolute_difference_as_percent_of_the_mean_size": 18.2, "mean_absolute_difference_in_changes_between_members_as_percent_of_their_mean_size": 33.3}}}, {"quantity": "the level +1/−1 with the passivant, in eV over the valence edge of amorphous Al₂O₃", "methods_and_checks": ["Plane-wave PAW DFT, with waves that fade out about a cutoff of 510 eV and end at 561, the one k-point (¼, ¼, ¼) and 0.01 eV of Gaussian smearing. The meta-GGA r²SCAN and the screened hybrid HSE06 each relaxed all the atoms, at a fixed lattice. The learned potential PET-MAD proposed the forms. Each defect is in its lowest held charge, and a group such as OH is whole unless a note says otherwise. A layer's band edges are calculated apart, in the same functional on a k-mesh, and lined up by the potential at its inner atoms. They are the bulk material's, and lack a thin layer's confinement, though a monolayer's are those of the lone sheet. A crystal's have r²SCAN's shift from spin–orbit coupling, which nothing else has, and a glass's lie in the tails of its bands. Against 10 measured activation energies of H₂'s reaction with dangling bonds and of the H's loss, with zero-point terms, HSE06 was 0.35 eV off on average (16% of their size). That missed our marks, but beat predicting no change between like cases. The others' mean misses were: HISS 0.36 eV (17%), r²SCAN 0.39 eV (18%). At the Si and Ge of a channel, its barriers counted from H₂ in the gas were on average 0.33 eV too low (21%), and its energies to free an H atom 0.48 eV too high (18%). Some of the measured barriers count from H₂ dissolved in the oxide, which could move that first error by 0.1 eV (6%) either way. Those are all in Si, SiGe, SiC or SiO₂, and no other material's, passivant's or step's energy was checked. r²SCAN's anharmonic X–H stretches were on average 2.6% from 12 measured ones, some of them on free surfaces. That failed our check, as it did no better between like cases than predicting no change. Against 10 measured levels of dangling bonds at Si and SiC under SiO₂, HSE06 was 0.58 eV off on average (28% of the gap). That failed our check, as it did no better between like cases than predicting no change. On Si its +1/0 levels were on average 0.31 eV too low (28%), and its 0/−1 levels 0.13 eV too high (12%). On SiC those of a C adatom over a second-layer C, which may not be the measured centre, were 2.01 eV too high (62%). Against 46 measured levels of main-group defects in bulk crystals, placed in the middle of such stacks' channels, HSE06 gave a value for 43, and was 0.13 eV off on average (7% of the gap). That missed our marks, but beat predicting no change between like cases. Against 24 measured levels of transition metals placed likewise, HSE06 was 0.18 eV off on average (13% of the gap). That passed our check. Against 9 measured levels in insulators, which are less surely assigned, HSE06 gave a value for 7, and was 0.54 eV off on average (8% of the insulator's calculated gap), mostly too low. That missed our marks, but beat predicting no change between like cases. Against 36 measured valence offsets at insulators, HSE06 was 0.73 eV off on average (36% of their size), mostly too low. That missed our marks, but beat predicting no change between like cases. HSE06's isotropic hyperfine couplings were a median of 22% from 9 measured ones. That missed our marks, but beat predicting no change between like cases."], "members": [{"member": "at a depth of 1.2 Å (O118, which was bonded to three Al)", "note": "In HSE06's charge +3 the passivant has left the vacancy's neighbours, and bonds only to O121. The vacancy has itself moved or spread, so that charge's energies and levels include a rearrangement, which the bare defect's may lack. In HSE06's charge +2 the passivant has left the vacancy's neighbours, and bonds only to O121. That charge's energies and levels are those of the open vacancy with the passivant beside it. Bare: In r²SCAN charge +2 lies 0.68 eV lower, by its relaxation alone, once the defect has moved to a site nearby, which isn't counted here. Bare: In HSE06 these atoms have left their sites in the clean stack, by up to 1.9 Å: in charge +2, Al8. The energies and levels of such a charge include that rearrangement. With the passivant: In HSE06 these atoms have left their sites in the clean stack, by up to 1.9 Å: in charge +3, Al8, O77 and O121. The energies and levels of such a charge include that rearrangement. With the passivant: In HSE06's charge +3 the stack has rebonded well beyond the defect, and an atom over 5 Å away has moved by over 1 Å. Its energy and levels include that rearrangement.", "HSE06": 4.29, "HISS": 5.1, "TASK": 3.71, "r²SCAN": 3.48}, {"member": "at a depth of 2.1 Å (O98, which was bonded to three Al)", "note": "In HSE06's charge +3 the passivant has left the vacancy's neighbours, and bonds only to O218. That charge's energies and levels are those of the open vacancy with the passivant beside it. In HSE06's charge +2 the passivant has left the vacancy's neighbours, and bonds only to O218. That charge's energies and levels are those of the open vacancy with the passivant beside it. In HSE06's charge −1 the passivated vacancy has moved or spread, by the test that the bare one has. Such a charge's energies and levels include that rearrangement. Bare: In HSE06 the far atoms' potential fits the model of charge +2 poorly, so its correction is less sure. With the passivant: In HSE06 these atoms have left their sites in the clean stack, by up to 2.2 Å: in charge −1, H236 and O94. The energies and levels of such a charge include that rearrangement. With the passivant: In HSE06 the far atoms' potential fits the model of charge +3 poorly, so its correction is less sure.", "HSE06": 4.27, "HISS": 5.02, "TASK": 4.05, "r²SCAN": 3.44}, {"member": "at a depth of 2.6 Å (O194, which was bonded to three Al)", "note": "In HSE06's charge +3 the passivant has left the vacancy's neighbours, and bonds only to O96. That charge's energies and levels are those of the open vacancy with the passivant beside it. In HSE06's charge +2 the passivant has left the vacancy's neighbours, and bonds only to O71. That charge's energies and levels are those of the open vacancy with the passivant beside it. This site's other passivants may count from the higher form, so their energies needn't compare with these. Bare: In HSE06 these atoms have left their sites in the clean stack, by up to 1.7 Å: in charge +2, Al13 and O188; in charge −1 and −2, Al13. The energies and levels of such a charge include that rearrangement. Bare: In HSE06's charge +2, −1 and −2 the stack has rebonded well beyond the defect, and an atom over 5 Å away has moved by over 1 Å. Its energy and levels include that rearrangement. With the passivant: In HSE06 these atoms have left their sites in the clean stack, by up to 2.7 Å: in charge +3, Al13 and O188; in charge 0, H236; in charge −1, H236 and Al13. The energies and levels of such a charge include that rearrangement. With the passivant: In HSE06's charge +3 and −1 the stack has rebonded well beyond the defect, and an atom over 5 Å away has moved by over 1 Å. Its energy and levels include that rearrangement. With the passivant: In HSE06 the far atoms' potential fits the model of charge −1 poorly, so its correction is less sure. ", "HSE06": 4.62, "HISS": 5.46, "TASK": 4.3, "r²SCAN": 3.8}, {"member": "at a depth of 5.2 Å (O175, which was bonded to four Al)", "note": "In HSE06's charge +3 the passivant has left the vacancy's neighbours, and bonds only to O191 and O81. That charge's energies and levels are those of the open vacancy with the passivant beside it. This site's other passivants may count from the higher form, so their energies needn't compare with these. Bare: In r²SCAN charge +2 lies 0.18 eV lower, by its relaxation alone, once the defect has moved to a site nearby, which isn't counted here. Bare: In HSE06 these atoms have left their sites in the clean stack, by up to 1.8 Å: in charge +2, +1 and 0, O73. The energies and levels of such a charge include that rearrangement. Bare: In HSE06's charge +2, +1 and 0 the stack has rebonded well beyond the defect, and an atom over 5 Å away has moved by over 1 Å. Its energy and levels include that rearrangement. With the passivant: In HSE06 these atoms have left their sites in the clean stack, by up to 2.9 Å: in charge +3, O73; in charge +1, H236 and O73. The energies and levels of such a charge include that rearrangement. With the passivant: In HSE06's charge +3 and +1 the stack has rebonded well beyond the defect, and an atom over 5 Å away has moved by over 1 Å. Its energy and levels include that rearrangement. With the passivant: In HSE06 the far atoms' potential fits the model of charge +3 poorly, so its correction is less sure. ", "HSE06": 5.05, "HISS": 5.78, "TASK": 4.84}], "agreement": {"margin": 0.05, "HISS against HSE06": {"on_each_member's_sign": {"agree": 4, "disagree": 0}, "on_each_pair's_order": {"agree": 5, "disagree": 0, "too_close_to_tell": 1}, "mean_difference": 0.782, "mean_absolute_difference_as_percent_of_the_mean_size": 17.2, "mean_absolute_difference_in_changes_between_members_as_percent_of_their_mean_size": 14.6}, "TASK against HSE06": {"on_each_member's_sign": {"agree": 4, "disagree": 0}, "on_each_pair's_order": {"agree": 5, "disagree": 0, "too_close_to_tell": 1}, "mean_difference": -0.333, "mean_absolute_difference_as_percent_of_the_mean_size": 7.3, "mean_absolute_difference_in_changes_between_members_as_percent_of_their_mean_size": 45.3}, "r²SCAN against HSE06": {"on_each_member's_sign": {"agree": 3, "disagree": 0}, "on_each_pair's_order": {"agree": 2, "disagree": 0, "too_close_to_tell": 1}, "mean_difference": -0.82, "mean_absolute_difference_as_percent_of_the_mean_size": 18.7, "mean_absolute_difference_in_changes_between_members_as_percent_of_their_mean_size": 5.7}}}, {"quantity": "the level 0/−1 with the passivant, in eV over the valence edge of amorphous Al₂O₃", "methods_and_checks": ["Plane-wave PAW DFT, with waves that fade out about a cutoff of 510 eV and end at 561, the one k-point (¼, ¼, ¼) and 0.01 eV of Gaussian smearing. The meta-GGA r²SCAN and the screened hybrid HSE06 each relaxed all the atoms, at a fixed lattice. The learned potential PET-MAD proposed the forms. Each defect is in its lowest held charge, and a group such as OH is whole unless a note says otherwise. A layer's band edges are calculated apart, in the same functional on a k-mesh, and lined up by the potential at its inner atoms. They are the bulk material's, and lack a thin layer's confinement, though a monolayer's are those of the lone sheet. A crystal's have r²SCAN's shift from spin–orbit coupling, which nothing else has, and a glass's lie in the tails of its bands. Against 10 measured activation energies of H₂'s reaction with dangling bonds and of the H's loss, with zero-point terms, HSE06 was 0.35 eV off on average (16% of their size). That missed our marks, but beat predicting no change between like cases. The others' mean misses were: HISS 0.36 eV (17%), r²SCAN 0.39 eV (18%). At the Si and Ge of a channel, its barriers counted from H₂ in the gas were on average 0.33 eV too low (21%), and its energies to free an H atom 0.48 eV too high (18%). Some of the measured barriers count from H₂ dissolved in the oxide, which could move that first error by 0.1 eV (6%) either way. Those are all in Si, SiGe, SiC or SiO₂, and no other material's, passivant's or step's energy was checked. r²SCAN's anharmonic X–H stretches were on average 2.6% from 12 measured ones, some of them on free surfaces. That failed our check, as it did no better between like cases than predicting no change. Against 10 measured levels of dangling bonds at Si and SiC under SiO₂, HSE06 was 0.58 eV off on average (28% of the gap). That failed our check, as it did no better between like cases than predicting no change. On Si its +1/0 levels were on average 0.31 eV too low (28%), and its 0/−1 levels 0.13 eV too high (12%). On SiC those of a C adatom over a second-layer C, which may not be the measured centre, were 2.01 eV too high (62%). Against 46 measured levels of main-group defects in bulk crystals, placed in the middle of such stacks' channels, HSE06 gave a value for 43, and was 0.13 eV off on average (7% of the gap). That missed our marks, but beat predicting no change between like cases. Against 24 measured levels of transition metals placed likewise, HSE06 was 0.18 eV off on average (13% of the gap). That passed our check. Against 9 measured levels in insulators, which are less surely assigned, HSE06 gave a value for 7, and was 0.54 eV off on average (8% of the insulator's calculated gap), mostly too low. That missed our marks, but beat predicting no change between like cases. Against 36 measured valence offsets at insulators, HSE06 was 0.73 eV off on average (36% of their size), mostly too low. That missed our marks, but beat predicting no change between like cases. HSE06's isotropic hyperfine couplings were a median of 22% from 9 measured ones. That missed our marks, but beat predicting no change between like cases."], "members": [{"member": "at a depth of 1.2 Å (O118, which was bonded to three Al)", "note": "In HSE06 these two charges are never the lowest together. In HSE06's charge +3 the passivant has left the vacancy's neighbours, and bonds only to O121. The vacancy has itself moved or spread, so that charge's energies and levels include a rearrangement, which the bare defect's may lack. In HSE06's charge +2 the passivant has left the vacancy's neighbours, and bonds only to O121. That charge's energies and levels are those of the open vacancy with the passivant beside it. Bare: In r²SCAN charge +2 lies 0.68 eV lower, by its relaxation alone, once the defect has moved to a site nearby, which isn't counted here. Bare: In HSE06 these atoms have left their sites in the clean stack, by up to 1.9 Å: in charge +2, Al8. The energies and levels of such a charge include that rearrangement. With the passivant: In HSE06 these atoms have left their sites in the clean stack, by up to 1.9 Å: in charge +3, Al8, O77 and O121. The energies and levels of such a charge include that rearrangement. With the passivant: In HSE06's charge +3 the stack has rebonded well beyond the defect, and an atom over 5 Å away has moved by over 1 Å. Its energy and levels include that rearrangement.", "HSE06": 3.55, "HISS": 4.29, "TASK": 3.18, "r²SCAN": 2.84}, {"member": "at a depth of 2.1 Å (O98, which was bonded to three Al)", "note": "In HSE06 these two charges are never the lowest together. In HSE06's charge +3 the passivant has left the vacancy's neighbours, and bonds only to O218. That charge's energies and levels are those of the open vacancy with the passivant beside it. In HSE06's charge +2 the passivant has left the vacancy's neighbours, and bonds only to O218. That charge's energies and levels are those of the open vacancy with the passivant beside it. In HSE06's charge −1 the passivated vacancy has moved or spread, by the test that the bare one has. Such a charge's energies and levels include that rearrangement. Bare: In HSE06 the far atoms' potential fits the model of charge +2 poorly, so its correction is less sure. With the passivant: In HSE06 these atoms have left their sites in the clean stack, by up to 2.2 Å: in charge −1, H236 and O94. The energies and levels of such a charge include that rearrangement. With the passivant: In HSE06 the far atoms' potential fits the model of charge +3 poorly, so its correction is less sure.", "HSE06": 3.58, "HISS": 4.33, "TASK": 3.38, "r²SCAN": 2.83}, {"member": "at a depth of 2.6 Å (O194, which was bonded to three Al)", "note": "In HSE06 these two charges are never the lowest together. In HSE06's charge +3 the passivant has left the vacancy's neighbours, and bonds only to O96. That charge's energies and levels are those of the open vacancy with the passivant beside it. In HSE06's charge +2 the passivant has left the vacancy's neighbours, and bonds only to O71. That charge's energies and levels are those of the open vacancy with the passivant beside it. This site's other passivants may count from the higher form, so their energies needn't compare with these. Bare: In HSE06 these atoms have left their sites in the clean stack, by up to 1.7 Å: in charge +2, Al13 and O188; in charge −1 and −2, Al13. The energies and levels of such a charge include that rearrangement. Bare: In HSE06's charge +2, −1 and −2 the stack has rebonded well beyond the defect, and an atom over 5 Å away has moved by over 1 Å. Its energy and levels include that rearrangement. With the passivant: In HSE06 these atoms have left their sites in the clean stack, by up to 2.7 Å: in charge +3, Al13 and O188; in charge 0, H236; in charge −1, H236 and Al13. The energies and levels of such a charge include that rearrangement. With the passivant: In HSE06's charge +3 and −1 the stack has rebonded well beyond the defect, and an atom over 5 Å away has moved by over 1 Å. Its energy and levels include that rearrangement. With the passivant: In HSE06 the far atoms' potential fits the model of charge −1 poorly, so its correction is less sure. ", "HSE06": 4.2, "HISS": 5.06, "r²SCAN": 3.48}, {"member": "at a depth of 5.2 Å (O175, which was bonded to four Al)", "note": "In HSE06 these two charges are never the lowest together. In HSE06's charge +3 the passivant has left the vacancy's neighbours, and bonds only to O191 and O81. That charge's energies and levels are those of the open vacancy with the passivant beside it. This site's other passivants may count from the higher form, so their energies needn't compare with these. Bare: In r²SCAN charge +2 lies 0.18 eV lower, by its relaxation alone, once the defect has moved to a site nearby, which isn't counted here. Bare: In HSE06 these atoms have left their sites in the clean stack, by up to 1.8 Å: in charge +2, +1 and 0, O73. The energies and levels of such a charge include that rearrangement. Bare: In HSE06's charge +2, +1 and 0 the stack has rebonded well beyond the defect, and an atom over 5 Å away has moved by over 1 Å. Its energy and levels include that rearrangement. With the passivant: In HSE06 these atoms have left their sites in the clean stack, by up to 2.9 Å: in charge +3, O73; in charge +1, H236 and O73. The energies and levels of such a charge include that rearrangement. With the passivant: In HSE06's charge +3 and +1 the stack has rebonded well beyond the defect, and an atom over 5 Å away has moved by over 1 Å. Its energy and levels include that rearrangement. With the passivant: In HSE06 the far atoms' potential fits the model of charge +3 poorly, so its correction is less sure. ", "HSE06": 4.76, "HISS": 5.62, "TASK": 4.17}]}]}